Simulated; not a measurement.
{"formula": "La3AgO6", "space_group": "P2/m", "property": "effective masses", "method": {"name": "r²SCAN without spin–orbit coupling or phonons, as the bare bands' conductivity masses, averaged over each edge's carriers at 300 K", "program": "The DFT code and BoltzTraP2 26.3.1", "known_error": "We have no test on the edges of a gap that may lie between d levels, whose masses depend strongly on the functional."}, "notes": ["A carrier's mass is the harmonic mean over directions.", "The distance to the next band is the least at one k-point, among the states within 0.1 eV of the edge.", "Coordinates of k are in the reciprocal axes of the conventional cell.", "The remaining notes are on the crystal's structure and ground state.", "In our tests on oxides and fluorides of Cu or Ag that is beyond divalent, the gap in r²SCAN was typically 45 to 65% narrower than HSE06's, which may itself be too wide."], "caution": "Some of these results are doubtful; see the notes after them.", "structure": {"cell": {"a": 3.979, "b": 5.754, "c": 6.978, "beta": 104.16}, "sites": [["Ag", "1a", 0, 0, 0], ["La", "1c", 0, 0, 0.5], ["La", "2n", 0.3854, 0.5, 0.2258], ["O", "2l", 0.5, 0.2538, 0.5], ["O", "4o", 0.1375, 0.2487, 0.8332]], "relaxed_in": "r²SCAN", "starting_structure": "a calculated one, made by putting other elements into a structure from the Materials Project or the Crystallography Open Database and relaxing it with the learned potential PET-OMat"}, "values": {"electron_mass_mₑ": 1.7, "electron_masses_by_direction_mₑ": {"along b": 0.82, "at 6° from a": 2.1, "at 6° from the normal to the ab plane": 16}, "electron_density_of_states_mass_mₑ": 2.6, "effective_density_of_conduction_states_at_300_K_per_cm3": 1e+20, "conduction_bottom_at": "zone-boundary point k = (0, 0.5, 0.5)", "distance_to_the_next_conduction_band_eV": 3.39, "hole_mass_mₑ": 2.4, "hole_masses_by_direction_mₑ": {"along b": 1.8, "at 22° from [10−1]": 2.0, "at 9° from [101]": 5.5}, "hole_density_of_states_mass_mₑ": 2.8, "effective_density_of_valence_states_at_300_K_per_cm3": 1.2e+20, "valence_top_at": "zone-boundary point k = (0.5, 0, 0)", "distance_to_the_next_valence_band_eV": 0.2}, "ground_state": {"method": "r²SCAN", "program": "dft", "energy_above_hull_meV_per_atom": 0, "magnetic_order": "none"}, "notes_on_the_results": {"notes": ["The gap of these bands, 1.42 eV, is well under HSE06's with spin–orbit coupling, 2.47, so their edges may be other states than the real ones, or have other shapes.", "The remaining notes are on the crystal's structure and ground state.", "The crystal's relaxation began in space group P-1 with 10 atoms in the primitive cell, and ended within 0.03 Å of the higher symmetry of space group P2/m."]}, "run_times": {"this_property": ["r²SCAN single point with band energies, 5 runs (10 atoms, 60 k-points): from 9 s (bands at 176 k-points) to 12 s (bands at 320 k-points) on 16 vCPUs (AMD EPYC), summing to 50 s.", "BoltzTraP2, band interpolation and Boltzmann transport (10 atoms, 4 bands, 696 irreducible k-points): 14 s on 4 vCPUs (AMD EPYC).", "Together these used 14 vCPU-minutes."]}}